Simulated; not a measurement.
{"property": "capture of carriers at a defect's level", "host": "α-quartz SiO₂", "formula": "SiO2", "space_group": "P3_221", "defect": "Zr on a site of Si next to Zr on a site of Si", "symbol": "Zr_Si–Zr_Si", "level": "(0/-1)", "method": "Every value is calculated by DFT, and not measured, in our plane-wave PAW DFT code. Each is under its method's name: the screened hybrid HSE06; DD-r²SCAN, which is r²SCAN with a share of 1/ε∞ = 0.417 of unscreened exact exchange; the middle-range hybrid HISS; or plain r²SCAN, whose gap is too narrow. The cell has 144 sites, on r²SCAN's lattice, with one mean-value k-point and smooth cutoffs centred on 510 eV (HSE06 and HISS) and 540 eV (DD-r²SCAN and r²SCAN). Each charge's start came from a search of many sites, shapes and spins in r²SCAN and HSE06, on an earlier build. HSE06 relaxed those starts. To find two states that a downhill path joins, one charge's structure is then given the other charge and relaxed. Each method relaxed both states at those spins, and followed each along the line through the minima, with closed shells kept unpolarised. Lower electronic states were searched for at both minima's structures, and not at the other points. The points take a looser SCF tolerance than the default, which moved a test's energy by under 0.2 meV. Where the carrier leaves its orbital on the defect, the difference of the two curves is extended as a straight line. Levels have Kumagai and Oba's correction (Phys. Rev. B 89, 195205), and count from that method's own band edges. The ions beyond the cell are added, as a second vibration that a point charge displaces, to the relaxation energies, Huang–Rhys factors, light, barriers and cross-sections. Cross-sections follow Alkauskas, Yan and Van de Walle (Phys. Rev. B 90, 075202), on each method's anharmonic curves. All take HSE06's electron–phonon coupling with the bands within 26 meV of the edge, uncorrected for the cell's charge, and a point charge's Sommerfeld factor at HSE06's harmonic mean mass. That analysis is by our own code. There is no spin–orbit coupling, dispersion term, vibrational entropy or narrowing of the gap by vibrations.", "lab_check": {"result": "This kind missed most of the marks that were set before it was compared with measurements. Only its levels passed. The figures are HSE06's, mostly for Si, Ge and GaN, and no gate oxide or silicon nitride was checked.", "levels": "Passed in HSE06 and DD-r²SCAN, and missed in the other two. 55 of 57 were found, and missed by 0.13 eV on average (10% of the gap), and by up to 0.67. DD-r²SCAN's missed by 0.13, HISS's by 0.18 and r²SCAN's by 0.28. Differences within a host missed by 0.14 eV, which is 90% of their mean size, though those over 0.2 eV had the right sign in 93% of pairs. The only three in oxides (Ga₂O₃ and ZnO) were all about 0.4 eV too shallow (34 to 71% of their depth). HSE06's gaps of GaN and AlN are 8% too narrow, and the other hybrids' 5 to 16% too wide. Oxides' gaps may be further off.", "relaxation_energies": "Missed. 20 were too large by 0.17 eV on average (53% of the measured mean), as an offset and not a factor, and the other hybrids' were larger still. In GaN about 0.07 eV of that comes from how the measured ones are defined. Changes within a host were good to 28%, and those over 0.1 eV had the right sign in 96% of pairs. Ten phonon energies were 37% too low, largely as they leave out the ions beyond the cell.", "light": "Missed. All 16 energies were too low, by 0.45 eV on average (17%; DD-r²SCAN's missed by 12% and HISS's by 11%) and by up to 1.3 in ZnO, though changes over 0.2 eV within a host all had the right sign. Ten widths in GaN were within 11% on average, but their order was unreliable.", "cross_sections": "Missed badly. 30 of 44 got a value. The 16 that release under three times their relaxation energy were off by a median factor of 10, and by up to 10⁵. The other 14 were off by a median factor of about 6,000, and by up to 10¹⁰ or more, nearly all too low, as were all 7 at attractive centres.", "barriers": "Missed. The cross-sections' own had a value for only 11, which missed by 0.02 eV on average, or as much as their size. Of the 16 classical barriers on the curves, 8 were under 0.1 eV, and the rest were 0.12 to 2.3 eV. So a high barrier or a small cross-section here doesn't show that the real capture is slow."}, "known_error": "A random sample, of 69 levels of 25 defects, was repeated in HSE06 in a cell about twice as large, at one k-point. In gaps over 2 eV the levels moved by 0.3% of the gap on average, the relaxation energies by 1.5% of their mean and the barriers by 5% of theirs. In narrower gaps those were 1.3%, 7% and 27%, the last mostly in a few cases. Cross-sections typically moved under twofold, but at worst by over 10⁵ (in Ge). By the later, fuller set of those repeats, about one in nine distances between the minima, and one in seven Huang–Rhys factors, moved by 10% or more. Searching 26 crossings in all coordinates changed their barriers by about 20% of their mean, and lowered 5 by over 0.1 eV. In a small cell, VASP's HSE06 repeated 172 sums of the two relaxation energies to 0.3% of their mean in the wider gaps, and to 0.5% in the narrower. In one more it ended in another electronic state, and was 55% higher. A barrier that rests on an extended curve is rough. Searching 61 defects again, with three times the random moves, found a lower state at 7 of their 183 stable charges (4%).", "definitions": "Q is the mass-weighted distance along the straight line from the higher charge's minimum (x = 0) to the lower's (x = 1). A charge's relaxation energy is its energy at the other's structure above its own minimum. Its phonon energy is from the cell's curvature along Q about that minimum, and its Huang–Rhys factor counts the phonons in its relaxation. A barrier on the curves is the least classical energy at which the two states meet, with the carrier at its band's edge. Tunnelling or a crossing off the line can make a real activation energy far lower, and a repulsive centre's field adds to it. Marcus's is (released − λ)²/4λ, for the mean relaxation energy λ, where the two are within twofold. A capture is inverted if it releases more than the final charge's relaxation energy. Light's energies are vertical ones, between the level and that band's edge. They're given where they lie in the gap and both charges keep the carrier on the defect, and don't show that it glows. A width is at half height, for a Gaussian. It takes one vibration along the line for all those in the cell, and so is narrower than they would give wherever soft and stiff ones both take part. A cross-section is for direct capture by many phonons alone, into one final structure, and is the coefficient over √(3kT/m), with the density-of-states mass. It leaves out capture through excited or hydrogen-like states, other vibrations, Auger capture and light, so a real one can be far larger. The carrier is taken to be in its band, though many oxides trap holes by themselves. A host's atom between the sites, with an empty site beside it, has sometimes just swung aside by about 1 Å, with its bonds whole. A small v is a vacancy.", "notes_with_values_in_HSE06_unless_they_name_another_method": ["Some of these results are doubtful; see the notes after them."], "band_gap_eV": {"HSE06": 7.82, "DD-r²SCAN": 10.58, "HISS": 8.97, "r²SCAN": 6.61}, "level_above_valence_band_eV": {"HSE06": 6.9, "DD-r²SCAN": 8.61, "HISS": 7.66, "r²SCAN": 5.94}, "distance_between_the_minima_u½Å": {"HSE06": 4.82, "DD-r²SCAN": 4.93, "HISS": 5.0, "r²SCAN": 4.94}, "longest_move_of_an_atom_Å": {"HSE06": 0.52, "DD-r²SCAN": 0.54, "HISS": 0.54, "r²SCAN": 0.52}, "part_of_each_relaxation_energy_from_ions_beyond_the_cell_eV": 0.33, "states": [{"charge": 0, "net_spin_μB": 0, "structure_in_HSE06": "One Zr lies on a 4-fold site of Si, with 4 O at 1.91 to 1.94 Å. One Zr lies 0.51 Å from a 4-fold site of Si, with 4 O at 1.91 to 1.94 Å. Those two atoms are 3.51 Å apart.", "relaxation_energy_eV": {"HSE06": 1.85, "DD-r²SCAN": 2.03, "HISS": 1.98, "r²SCAN": 1.78}, "phonon_energy_meV": {"HSE06": 23, "DD-r²SCAN": 24, "HISS": 23, "r²SCAN": 22}, "Huang_Rhys_factor": {"HSE06": 69.0, "DD-r²SCAN": 74.0, "HISS": 74.0, "r²SCAN": 69.0}}, {"charge": -1, "net_spin_μB": 1, "structure_in_HSE06": "One Zr lies on a 4-fold site of Si, with 4 O at 1.93 to 1.98 Å. One Zr lies on a 4-fold site of Si, with 4 O at 1.97 to 2.00 Å. Those two atoms are 3.06 Å apart.", "relaxation_is_a_rough_one_from_an_extended_curve_in": "HSE06 and r²SCAN", "relaxation_energy_eV": {"HSE06": 1.82, "DD-r²SCAN": 2.02, "HISS": 1.88, "r²SCAN": 1.91}, "phonon_energy_meV": {"HSE06": 29, "DD-r²SCAN": 31, "HISS": 30, "r²SCAN": 28}, "Huang_Rhys_factor": {"HSE06": 53.0, "DD-r²SCAN": 57.0, "HISS": 54.0, "r²SCAN": 59.0}}], "electron_capture": {"reaction": "Zr_Si–Zr_Si(0) + e⁻ → Zr_Si–Zr_Si(-1)", "centre": "neutral", "energy_released_eV": {"HSE06": 0.92, "DD-r²SCAN": 1.97, "HISS": 1.31, "r²SCAN": 0.67}, "barrier_rests_on_an_extended_curve_in": "DD-r²SCAN and r²SCAN", "barrier_on_the_curves_eV": {"DD-r²SCAN": 0.01, "HISS": 0.09}, "Marcus's_barrier_eV": {"HSE06": 0.11, "DD-r²SCAN": 0.0, "HISS": 0.05, "r²SCAN": 0.19}, "absorbed_light_that_frees_the_carrier_eV": {"HSE06": 2.77, "DD-r²SCAN": 4.0, "HISS": 3.3, "r²SCAN": 2.45}, "doubts_on_the_cross_section": "A value over 8.7e-14 cm² passes what s-wave scattering allows at 300 K, so it only shows that the capture is very fast.", "direct_multiphonon_cross_section_at_300_K_cm²": {"HSE06": 6.7e-16, "DD-r²SCAN": 1.3e-13, "HISS": 7.9e-15, "r²SCAN": 6e-17}, "its_range_among_the_hybrids_in_decades": 2.3, "in_HSE06": {"coupling_eV_per_u½Å": 0.075, "coupling_taken_at": "Zr_Si–Zr_Si(-1)", "Sommerfeld_factor_at_300_K": 1.0, "coefficient_at_300_K_cm³_per_s": 1.1e-08, "cross_section_cm²": {"150 K": 6.6e-17, "450 K": 1.8e-15}, "its_activation_energy_near_300_K_eV": 0.07}}, "hole_capture": {"reaction": "Zr_Si–Zr_Si(-1) + h⁺ → Zr_Si–Zr_Si(0)", "centre": "attractive", "energy_released_eV": {"HSE06": 6.9, "DD-r²SCAN": 8.61, "HISS": 7.66, "r²SCAN": 5.94}, "barrier_on_the_curves_eV": {"HSE06": "over 2.5", "DD-r²SCAN": "over 2.5", "HISS": "over 2.5", "r²SCAN": "over 2.5"}, "Marcus's_barrier_eV": {"HSE06": "over 2.5", "DD-r²SCAN": "over 2.5", "HISS": "over 2.5", "r²SCAN": 2.27}, "emitted_light_eV": {"HSE06": 5.06, "DD-r²SCAN": 6.58, "HISS": 5.68, "r²SCAN": 4.16}, "its_width_at_0_K_eV": {"HSE06": 0.64, "DD-r²SCAN": 0.65, "HISS": 0.65, "r²SCAN": 0.62}, "doubts_on_the_cross_section": "In HSE06 the capture releases over three times its relaxation energy, where one vibration gives far too little, and other routes usually take over. An attractive centre often captures much faster through its hydrogen-like states.", "direct_multiphonon_cross_section_at_300_K_cm²": {"HSE06": "under 1e-24", "DD-r²SCAN": "under 1e-24", "HISS": "under 1e-24", "r²SCAN": "under 1e-24"}, "in_HSE06": {"coupling_eV_per_u½Å": 0.019, "coupling_taken_at": "Zr_Si–Zr_Si(-1)", "Sommerfeld_factor_at_300_K": 63.0}}, "agreement_between_methods": {"the_level_lies": {"in the gap's upper half": "HSE06, DD-r²SCAN, HISS and r²SCAN"}, "the_lower_barrier_on_the_curves_is": {"the electron's": "HSE06, DD-r²SCAN, HISS and r²SCAN"}, "the_electron's_capture_is": {"not inverted": "HSE06, DD-r²SCAN, HISS and r²SCAN"}, "the_hole's_capture_is": {"inverted": "HSE06, DD-r²SCAN, HISS and r²SCAN"}, "range_of_λ_among_the_hybrids_as_percent_of_its_mean": 10}, "atoms_in_HSE06": {"orbital_that_takes_the_carrier": "By Löwdin's projections at x = 0.4 and one k-point, which can make like atoms differ, it has 51% on Zr2 (mostly d) and 25% on Zr1 (mostly d), and 2% on the half of the atoms that is furthest from the defect.", "bonds_and_near_distances_that_change_most_Å_from_0_to_-1": ["Zr1–Zr2 3.51 → 3.06", "O1–Zr2 1.913 → 1.977", "O4–Zr2 1.932 → 1.996", "O2–Zr1 1.927 → 1.975", "O3–Zr2 1.927 → 1.969", "O7–Zr1 1.937 → 1.977", "O6–Zr2 1.935 → 1.967"], "columns": "atom | place at x = 0, in Å from the defect's middle | move to x = 1, in Å | moments at x = 0 and 1, in μB | Bader charges likewise", "nearest_atoms": ["Zr1 | 0.98 -1.03 1.02 | -0.07 0.11 -0.05 | 0.00 0.30 | 2.68 2.48", "Zr2 | -0.98 1.03 -1.02 | 0.21 -0.15 0.19 | 0.00 0.45 | 2.68 2.32", "O1 | 0.25 0.61 0.38 | 0.30 0.34 0.26 | 0.00 0.06 | -1.27 -1.31", "O2 | 2.77 -0.80 1.71 | 0.03 -0.07 -0.16 | 0.00 0.02 | -1.50 -1.53", "O3 | -2.02 2.37 -0.09 | 0.06 -0.16 0.10 | 0.00 0.02 | -1.51 -1.53", "O4 | -1.87 -0.61 -1.49 | -0.14 0.15 -0.13 | 0.00 0.04 | -1.51 -1.55", "O5 | -0.17 -1.75 2.40 | -0.01 0.06 0.01 | 0.00 0.00 | -1.50 -1.52", "O6 | 0.27 1.52 -2.41 | 0.10 -0.10 0.07 | 0.00 0.01 | -1.50 -1.53", "O7 | 0.98 -2.33 -0.42 | 0.01 0.00 0.01 | 0.00 0.04 | -1.50 -1.55"]}, "curves_in_HSE06": {"columns": "x | Q in u½Å | the cell's energy in eV above its own minimum, of Zr_Si–Zr_Si(0) | of Zr_Si–Zr_Si(-1). Brackets mark a point that the curve leaves out, as one charge's electrons are changing their state there or before it, and a dash one that wasn't obtained.", "points": ["-1.22 | -5.88 | 2.630 | –", "-0.93 | -4.48 | 1.430 | –", "-0.63 | -3.04 | 0.622 | –", "-0.31 | -1.50 | 0.145 | (1.565)", "0.00 | 0.00 | 0.000 | (1.334)", "0.20 | 0.96 | 0.057 | 1.089", "0.40 | 1.93 | 0.230 | 0.702", "0.60 | 2.89 | 0.523 | 0.340", "0.80 | 3.86 | 0.947 | 0.091", "1.00 | 4.82 | 1.515 | 0.000", "1.25 | 6.04 | 2.459 | 0.162", "1.48 | 7.14 | 3.559 | 0.617", "1.71 | 8.26 | 4.933 | 1.413", "1.95 | 9.40 | 6.625 | 2.611"]}, "host_crystal": {"primitive_cell_Å": ["4.9192 0.0000 0.0000", "-2.4596 4.2602 0.0000", "0.0000 0.0000 5.4160"], "supercell_matrix": [[-2, 1, 0], [-2, -3, 0], [2, 1, 2]], "nearest_image_Å": 13, "means_over_directions_in_r²SCAN": {"optical_permittivity": 2.4, "static_permittivity": 4.5, "mean_longitudinal_optical_phonon_meV": 124}, "masses_of_one_band_and_valley_in_HSE06": {"electron": {"density_of_states": 0.49, "harmonic_mean": 0.49}, "hole": {"density_of_states": 4.2, "harmonic_mean": 3.0}}}, "notes_on_the_results": {"notes_with_values_in_HSE06_unless_they_name_another_method": ["This Zr_Si–Zr_Si(0) lies 0.07 eV above the lowest that was found at that charge, and so is metastable. The level between the two charges' lowest states is at 6.97 eV from the valence band's edge.", "The search for starts, in HSE06 or r²SCAN, met a state a little under its own lowest Zr_Si–Zr_Si(-1), at this charge or another, in which the host had rearranged further or another defect had formed. That state wasn't taken as a start.", "In the search for starts this pair at 0 lay above its separated parts at every Fermi level, so there it isn't bound, and would last only while they can't move.", "In DD-r²SCAN and HISS the carrier changes its orbital on the defect between the minima. The curves keep to one orbital, so barriers beyond that change are less sure.", "A level that involves a strongly relaxed state can depend on the cell. "]}, "run_times": ["HSE06 relaxation and search for lower electronic states in our DFT code, 4 runs (144 atoms): 20 to 39 s each on one H100.", "HSE06 in our DFT code: both charges' relaxations, the points of both curves, and the searches for lower electronic states (144 atoms): 139 s on one H100.", "HSE06 relaxation of the perfect supercell, and band edges in the primitive cell, in our DFT code (144 atoms): 15 s on one H200.", "HSE06 electron–phonon couplings with the band edges in our DFT code (144 atoms): 104 s on one H100.", "DD-r²SCAN in our DFT code: both charges' relaxations, the points of both curves, and the searches for lower electronic states (144 atoms): 214 s on one H100.", "DD-r²SCAN relaxation of the perfect supercell, and band edges in the primitive cell, in our DFT code (144 atoms): 14 s on one H200.", "HISS in our DFT code: both charges' relaxations, the points of both curves, and the searches for lower electronic states (144 atoms): 220 s on one H100.", "HISS relaxation of the perfect supercell, and band edges in the primitive cell, in our DFT code (144 atoms): 24 s on one H200.", "r²SCAN in our DFT code: both charges' relaxations, the points of both curves, and the searches for lower electronic states (144 atoms): 584 s on 32 vCPUs (AMD EPYC 9755).", "r²SCAN relaxation of the perfect supercell, and band edges in the primitive cell, in our DFT code (144 atoms): 10 s on 32 vCPUs (AMD EPYC)."]}